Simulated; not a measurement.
{"formula": "Bi2ZnB2O7", "space_group": "Pba2", "property": "the electronic and static permittivities, Born charges and optical vibrations at Γ", "method": {"name": "the dielectric response, starting from the crystal as relaxed in r²SCANh", "program": "our DFT code", "run_in": "r²SCANh", "by_quantity": ["birefringence: r²SCANh, of the electrons alone, at long wavelengths; in size", "refractive index: r²SCANh, of the electrons alone, at long wavelengths"], "in_general": "Perturbation theory gives the electronic permittivity and, except in most magnets, the Born charges. Where it can't take the ground state's functional, another stands in. Harmonic vibrations give the ions' part. Against measurements, r²SCAN's electronic permittivity was typically 5% off (HSE06's 2%), at worst 31% high or 66% low, and the top frequency 3%. Across 120 crystals, r²SCAN's static permittivity was typically 4% off below 20, and 21% above. Our DFT code gives the electrons' response and force constants. A repeat uses VASP. Our own scripts take slopes where runs give only forces or Berry phases, impose symmetry and sum rules, find the modes, and apply Gonze and Lee's formulas.", "caveats": ["Our DFT code calculated the response to a field and the vibrations at Γ by perturbation theory in r²SCANh, for the relaxed crystal. The force constants come from a coarser k-mesh than usual, and are corrected by the change that r²SCAN shows between the two. The field's k-mesh was a little too coarse. So the response is corrected by two thirds of the change that r²SCAN shows from that mesh to a converged one, since HSE06's electronic permittivity changed by about that share in our tests."]}, "values": {"electronic_permittivity": 4.08, "static_permittivity": 19.5, "refractive_index": 2.021, "birefringence": 0.066, "lowest_optical_vibration_at_Γ_in_cm⁻¹": 53, "highest_vibration_at_Γ_without_the_longitudinal_shift_in_cm⁻¹": 1399, "highest_vibration_at_Γ_with_the_longitudinal_shift_in_cm⁻¹": 1440}, "structure": {"cell": {"a": 10.808, "b": 10.998, "c": 4.888}, "sites": [["Bi", "4c", 0.0159, 0.1878, 0.0023], ["Bi", "4c", 0.1805, 0.5335, 0], ["Zn", "4c", 0.241, 0.2601, 0.5107], ["B", "4c", 0.0152, 0.627, 0.4573], ["B", "4c", 0.1159, 0.9808, 0.4965], ["O", "2a", 0, 0, 0.6207], ["O", "2b", 0, 0.5, 0.3686], ["O", "4c", 0.0218, 0.6418, 0.7531], ["O", "4c", 0.0857, 0.2982, 0.3329], ["O", "4c", 0.1309, 0.6715, 0.3154], ["O", "4c", 0.135, 0.025, 0.2425], ["O", "4c", 0.1981, 0.9161, 0.6435], ["O", "4c", 0.1997, 0.1751, 0.8442]], "relaxed_in": "r²SCANh", "starting_structure": "a measured one from the Crystallography Open Database"}, "notes_on_the_results": {"notes": ["Our DFT code calculated the response to a field and the vibrations at Γ by perturbation theory in r²SCANh, for the relaxed crystal. The force constants come from a coarser k-mesh than usual, and are corrected by the change that r²SCAN shows between the two. The field's k-mesh was a little too coarse. So the response is corrected by two thirds of the change that r²SCAN shows from that mesh to a converged one, since HSE06's electronic permittivity changed by about that share in our tests. Uncorrected, its mean is 4.01.", "Electronic permittivity ε∞, with the ions held: 4.21 along a, 3.95 along b and 4.09 along c, with a mean of 4.08. Well below the gap and above the vibrations, the mean gives a refractive index of 2.021, and the birefringence is 0.066.", "Born charges in e, as means over directions, with their range over an element's sites: Bi +4.07 to +4.33, Zn +2.24, B +2.34 to +2.69, O −2.41 to −2.11.", "Static permittivity, with the ions free and the cell held: 29.4 along a, 15.7 along b and 13.3 along c, with a mean of 19.5. Of the 15.4 that the ions add to the mean, 2.73 comes from the vibration at 53 cm⁻¹ (kinetic energy 88% Bi) and 1.62 from that at 101 cm⁻¹ (40% Bi, 36% O and 18% Zn). The polar vibrations' mean frequency, weighted by what each adds and taken over inverse squares, is 92 cm⁻¹.", "Optical vibrations at Γ, without the longitudinal shift, run from 53 to 1399 cm⁻¹, and number 141. The lowest one's kinetic energy is 88% Bi, and the highest one's 74% B and 26% O. With the field that a long polar wave brings, the highest frequency in any direction is 1440 cm⁻¹."]}, "run_times": {"this_calculation": ["Our DFT code, r²SCANh DFPT Γ-point phonons with their ground state (48 atoms, 8 k-points): 1.8 h on 32 vCPUs (AMD EPYC).", "Our DFT code, r²SCAN DFPT Γ-point phonons with their ground state, 2 runs (48 atoms): 34 min (8 k-points) and 62 min (24 k-points) on 16 vCPUs (AMD EPYC).", "Our DFT code, r²SCANh single point (48 atoms, 4 k-points): 78 s on 16 vCPUs (AMD EPYC).", "Our DFT code, r²SCANh DFPT permittivity and Born charges with their ground state (48 atoms, 4 k-points): 7.3 min on 16 vCPUs (AMD EPYC).", "Our DFT code, r²SCAN DFPT permittivity and Born charges with their ground state, 2 runs (48 atoms): 3.7 min (4 k-points) and 6.3 min (24 k-points, 96-point k-mesh for the field's response in a reduced basis) on 16 vCPUs.", "Together these used 88 vCPU-hours."]}}